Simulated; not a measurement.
{"formula": "Rb5TlF6", "space_group": "C2/m", "property": "relaxed structure and formation energy", "method": {"name": "r²SCAN", "program": "our DFT code", "known_error": "On oxides and halides in our tests, it missed measured formation enthalpies by 0.07 eV per atom and volumes by 1% on average. Its competing phases and elements may have used any of our builds. Put on one zero, their energies agreed within 0.13 meV per atom in nine of ten, but about one magnetic run in fifty ended in another state."}, "notes": ["A learned potential took the relaxation's first steps, and DFT finished it. No distortion of lower symmetry was looked for, except any that an order of spins or orbitals brings, so the crystal may be unstable against one.", "The values with spin–orbit coupling rest on a further run, with no atom moved. All the others leave it out. In our tests on six compounds, our DFT code and VASP differed by 0.01 eV per atom on average in the coupling's effect on the formation energy.", "The hull is built from a list of measured and predicted phases of these elements, in the same method. Most of those were relaxed by a learned potential and then loosely by DFT, which in a few left the potential's cell as it was.", "Without spin–orbit coupling, which lowers free atoms of Tl, Pb, Bi and Po, the cohesive energy is too high.", "A label such as Rb1 counts that element's sites, in the structure's order.", "The formation energy is relative to bcc Rb, hcp Tl and F₂ molecules.", "Our list of phases has no other structure of this formula, so none was compared.", "Without spin–orbit coupling, the gap in r²SCAN of a halide of Tl or Pb is typically about 10% too narrow.", "With spin–orbit coupling a gap in r²SCAN is usually too narrow, so it needn't be nearer the real one than the gap without."], "structure": {"cell": {"a": 6.886, "b": 11.927, "c": 6.884, "beta": 109.47}, "sites": [["Rb", "2a", 0, 0, 0], ["Rb", "4g", 0, 0.3342, 0], ["Rb", "4h", 0, 0.1669, 0.5], ["Tl", "2d", 0, 0.5, 0.5], ["F", "4i", 0.2516, 0, 0.7487], ["F", "8j", 0.249, 0.3343, 0.7498]], "relaxed_in": "r²SCAN", "before_relaxation": {"source": "a calculated one from the Alexandria database", "space_group": "C2/m", "cell": {"a": 7.009, "b": 12.142, "c": 7.008, "beta": 109.46}, "sites": [["Rb", "2a", 0, 0, 0], ["Rb", "4g", 0, 0.3344, 0], ["Rb", "4h", 0, 0.1669, 0.5], ["Tl", "2d", 0, 0.5, 0.5], ["F", "4i", 0.2515, 0, 0.7485], ["F", "8j", 0.2491, 0.3343, 0.7501]]}}, "values": {"formation_energy_eV_per_atom": -2.698, "energy_above_hull_meV_per_atom": 8, "cohesive_energy_eV_per_atom": 3.62, "band_gap_eV": 5.29, "gap_is_direct": false, "least_direct_gap_eV": 5.31, "density_g_per_cm3": 4.65, "volume_Å3_per_atom": 22.21, "magnetic_order": "none", "formation_energy_with_spin_orbit_eV_per_atom": -2.683, "band_gap_with_spin_orbit_eV": 4.88, "least_direct_gap_with_spin_orbit_eV": 4.9, "dimensions_of_bonding": 3, "is_polar": false, "nearest_neighbours_Å": {"Tl–F": 2.79, "Rb–F": 2.8}, "neighbours": {"Rb1": "6 F (4 at 2.81 and 2 at 2.83 Å) [RbF₆ octahedron]", "Rb2": "6 F (2 at 2.80, 2 at 2.81 and 2 at 2.83 Å) [RbF₆ octahedron]", "Rb3": "6 F (4 at 2.81 and 2 at 2.82 Å) [RbF₆ octahedron]", "Tl": "6 F (2 at 2.79 and 4 at 2.80 Å) [TlF₆ octahedron]", "F1": "1 Tl at 2.79 Å and 5 Rb (2 at 2.80, 2 at 2.81 and 1 at 2.83 Å)", "F2": "1 Tl at 2.80 Å and 5 Rb (3 at 2.81, 1 at 2.82 and 1 at 2.83 Å)"}, "shortest_distances_of_other_pairs_Å": {"Rb–Rb": 3.96, "Rb–Tl": 3.97}, "lowest_mixture_of_other_formulas": [{"formula": "RbF", "space_group": "Fm-3m", "share_of_atoms": 0.833, "formation_energy_eV_per_atom": -2.87, "structure_is_from": "the Materials Project"}, {"formula": "TlF", "space_group": "Pbcm", "share_of_atoms": 0.167, "formation_energy_eV_per_atom": -1.882, "structure_is_from": "the Materials Project"}], "energy_above_that_mixture_meV_per_atom": 8}, "notes_on_the_results": {"notes": ["The relaxed crystal is itself among the listed phases, one from Alexandria.", "No moments survive from a start with parallel spins.", "The band gap is indirect, from a point near k = (0.37, 1, −0.17) to the zone-boundary point k = (0, 0, 0.5). The least direct gap lies at the zone-boundary point k = (0, 0, 0.5). Here k is in the reciprocal axes of the conventional cell."]}, "run_times": {"relaxation_and_ground_state": ["The learned potential PET-MAD, first guess at the structure, which DFT may not use (12 atoms): 13 s on 4 vCPUs (Intel Xeon).", "Our DFT code, r²SCAN single point, 3 runs (12 atoms): from 6 s (3×3×3 k-mesh) to 13 s (36 k-points, spin-polarised) on 4 vCPUs (AMD EPYC), summing to 30 s.", "Our DFT code, r²SCAN relaxation (12 atoms, 36 k-points, 4 steps): 13 s on 4 vCPUs (AMD EPYC).", "Our DFT code, r²SCAN single point with band energies (12 atoms, 36 k-points, bands at 70 k-points): 5 s on 16 vCPUs (AMD EPYC).", "Our DFT code, r²SCAN single point with band energies (12 atoms, 36 k-points, bands at 32 k-points): 9 s on 4 vCPUs (AMD EPYC).", "Our DFT code, r²SCAN+SOC single point with band energies, 2 runs (12 atoms, 3×3×3 k-mesh): 5 s (bands at 10 k-points) and 8 s (with a search for the band edges over many further k-points) on 16 vCPUs (AMD EPYC).", "Together these used 9.1 vCPU-minutes."]}}